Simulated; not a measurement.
{"formula": "Mo3Ga8", "space_group": "C2/m", "property": "plasma frequency and Fermi velocity", "method": {"name": "r²SCAN", "program": "The DFT code and BoltzTraP2 26.3.1", "known_error": "In our tests on 28 metals, its plasma frequencies missed the measured ones by 13% in the median and were mostly too high, most of all in the magnets Fe and FeSn, at 1.7 and 2.6 times the measured."}, "notes": ["BoltzTraP2 interpolated the bands from 946 irreducible k-points. The sums over the Fermi surface are at 300 K, without spin–orbit coupling. The plasma frequency is Drude's, unscreened. All electrons are taken to have one mean free path λ, which isn't calculated. Correlations that make electrons heavier are left out."], "caution": "Some of these results are doubtful; see the notes after them.", "structure": {"cell": {"a": 9.225, "b": 3.623, "c": 10.027, "beta": 99.28}, "sites": [["Mo", "2a", 0, 0, 0], ["Mo", "4i", 0.0948, 0, 0.6601], ["Ga", "4i", 0.1855, 0, 0.2797], ["Ga", "4i", 0.2723, 0, 0.911], ["Ga", "4i", 0.3683, 0, 0.5415], ["Ga", "4i", 0.4619, 0, 0.1782]], "relaxed_in": "r²SCAN", "starting_structure": "a calculated one from the Alexandria database"}, "values": {"plasma_frequency_eV": 0.88, "rms_fermi_velocity_1e5_m_per_s": 2.77, "resistivity_times_mean_free_path_1e-16_ohm_m2": 198, "lowest_plasma_frequency_eV": 0.71, "highest_plasma_frequency_eV": 1.05, "resistivity_times_mean_free_path_along_best_axis_1e-16_ohm_m2": 172, "resistivity_times_mean_free_path_along_worst_axis_1e-16_ohm_m2": 283}, "ground_state": {"method": "r²SCAN", "program": "dft", "energy_above_hull_meV_per_atom": 31, "magnetic_order": "none"}, "notes_on_the_results": {"notes": ["The plasma frequency is 1.05 eV at 7° from [101], 0.83 along b and 0.71 at 2° from [10−1], with a root mean square of 0.88. On their own k-mesh, these sums have 0.057 states per eV and atom at the Fermi level.", "The resistivity times λ is 283 × 10⁻¹⁶ Ω m² at 14° from [10−1] and 172 across that direction, with a harmonic mean of 198.", "In this method it has few carriers, whose number rests on a slight overlap of the bands, so these figures are only rough."]}, "run_times": {"this_property": ["r²SCAN single point with band energies, 5 runs (11 atoms, 300 k-points): from 13 s (bands at 148 k-points) to 38 s (bands at 946 k-points) on 16 vCPUs (AMD EPYC), summing to 1.9 min.", "BoltzTraP2, band interpolation and Boltzmann transport, 3 runs (11 atoms): from 2 s (5 bands, 148 irreducible k-points) to 5 s (6 bands, 946 irreducible k-points) on 4 vCPUs, summing to 9 s.", "Together these used 30 vCPU-minutes."]}}